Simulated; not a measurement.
{"formula": "HfTi2Al", "space_group": "P4/mmm", "property": "relaxed structure and formation energy", "method": {"name": "r²SCAN", "program": "dft", "known_error": "On alloys and other crystals with few anions or none in our tests, it missed measured formation enthalpies by 0.05 eV per atom and volumes by 1.5% on average. Its competing phases and elements may have used any of our builds. Put on one zero, their energies agreed within 0.13 meV per atom in nine of ten, but about one magnetic run in fifty ended in another state."}, "notes": ["A learned potential took the relaxation's first steps, and DFT finished it. No distortion of lower symmetry was looked for, except any that an order of spins or orbitals brings, so the crystal may be unstable against one.", "The values with spin–orbit coupling rest on a further run, with no atom moved and the spins started along c. All the others leave it out.", "The hull is built from a list of measured and predicted phases of these elements, in the same method. Most of those were relaxed by a learned potential and then loosely by DFT, which in a few left the potential's cell as it was.", "In our tests the cohesive energies of 22 transition metals missed by 0.4 eV per atom on average, and a compound carries its elements' errors in proportion.", "The states at the Fermi level are averaged over about 0.1 eV.", "The formation energy is relative to hcp Hf, ω-Ti (lower in r²SCAN than its usual form) and fcc Al.", "r²SCAN can give a metal moments that are too large, or that the real one lacks, and can choose the wrong order."], "structure": {"cell": {"a": 4.166, "c": 4.126}, "sites": [["Hf", "1a", 0, 0, 0], ["Ti", "2e", 0, 0.5, 0.5], ["Al", "1c", 0.5, 0.5, 0]], "relaxed_in": "r²SCAN", "before_relaxation": {"source": "a calculated one from the Alexandria database", "space_group": "P4/mmm", "cell": {"a": 4.145, "c": 4.152}, "sites": [["Hf", "1a", 0, 0, 0], ["Ti", "2e", 0, 0.5, 0.5], ["Al", "1c", 0.5, 0.5, 0]]}}, "values": {"formation_energy_eV_per_atom": -0.249, "energy_above_hull_meV_per_atom": 35, "cohesive_energy_eV_per_atom": 5.08, "band_gap_eV": 0.0, "states_at_fermi_level_per_eV_per_atom": 0.84, "unenhanced_sommerfeld_coefficient_mJ_per_K2_per_mol_of_atoms": 1.99, "density_g_per_cm3": 6.98, "volume_Å3_per_atom": 17.91, "magnetic_order": "antiferromagnetic", "kind_of_order_is_decided_in_this_method": true, "net_moment_μB_per_formula_unit": 0.0, "formation_energy_with_spin_orbit_eV_per_atom": -0.25, "band_gap_with_spin_orbit_eV": 0.0, "states_at_fermi_level_with_spin_orbit_per_eV_per_atom": 0.86, "dimensions_of_bonding": 3, "is_polar": false, "nearest_neighbours_Å": {"Hf–Ti": 2.93, "Ti–Al": 2.93}, "neighbours": {"Hf": "8 Ti at 2.93 Å and 4 Al at 2.95 Å [cuboctahedron]", "Ti": "4 Hf at 2.93 Å, 4 Al at 2.93 Å and 4 Ti at 2.95 Å [cuboctahedron]", "Al": "8 Ti at 2.93 Å and 4 Hf at 2.95 Å [cuboctahedron]"}, "lowest_mixture_of_other_formulas": [{"formula": "Ti3Al", "space_group": "P6_3/mmc", "share_of_atoms": 0.667, "formation_energy_eV_per_atom": -0.296, "structure_is_from": "the Materials Project"}, {"formula": "Hf4Al3", "space_group": "P6/mmm", "share_of_atoms": 0.194, "formation_energy_eV_per_atom": -0.446, "structure_is_from": "the Materials Project"}, {"formula": "Hf", "share_of_atoms": 0.139}], "energy_above_that_mixture_meV_per_atom": 35}, "notes_on_the_results": {"notes": ["Another structure of this formula, one from OQMD in space group Cmcm, lies 21 meV per atom below the crystal. That structure has a formation energy of −0.270 eV per atom and 17.8 Å³ per atom, and is listed with 8 atoms in its primitive cell. On its own mesh of k-points, that structure's gap is zero in r²SCAN."]}, "run_times": {"relaxation_and_ground_state": ["The learned potential PET-MAD, first guess at the structure, which DFT may not use (4 atoms): 8 s on 4 vCPUs (Intel Xeon).", "r²SCAN single point, 10 runs: from 6 s (4 atoms, 128 k-points, spin-polarised) to 33 s (8 atoms, 216 k-points, spin-polarised, light settings) on 4 vCPUs (Intel Xeon), summing to 2.4 min.", "r²SCAN single point (8 atoms, 1,568 k-points, spin-polarised): 28 s on 16 vCPUs (Intel Xeon).", "r²SCAN relaxation, 2 runs (4 atoms, 588 k-points, 5 steps): 10 to 13 s each on 4 vCPUs (Intel Xeon).", "r²SCAN relaxation, 3 runs (5 steps): from 8 s (4 atoms, 3,136 k-points) to 12 s (4 atoms, 2,816 k-points) on 16 vCPUs, summing to 29 s.", "r²SCAN single point with band energies (8 atoms, 1,568 k-points, bands at 160 k-points, spin-polarised): 17 s on 16 vCPUs (AMD EPYC).", "r²SCAN single point with density of states (8 atoms, 128 k-points, 1,024-point k-mesh for the density of states, spin-polarised): 11 s on 16 vCPUs (Intel Xeon).", "r²SCAN+SOC single point with density of states (8 atoms, 128 k-points, 1,024-point k-mesh for the density of states): 34 s on 16 vCPUs (Intel Xeon).", "Together these used 43 vCPU-minutes."]}}